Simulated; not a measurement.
{"formula": "BeCl2", "space_group": "Ibam", "property": "point defect", "of": {"defect": "interstitial Be"}, "method": {"name": "r²SCAN+rVV10 supercell at one k-point, searched from several starting structures in PBEsol, corrected for its size, and set against HSE06's band edges", "program": "VASP 6.6.1, with our DFT code for the band edges and the permittivity, and pydefect 0.10.1 for the correction"}, "notes": ["Charges from +2 to −2 were calculated, in a supercell of 48 atoms whose images lie 10.4 Å apart. There, at one mean-value k-point, away from Γ, VASP relaxed 13 defect structures with PBEsol, and then, with r²SCAN+rVV10, the best at each charge that the defect held. A relaxation stops, often at its first step in the second functional, once it is predicted to gain under 4 meV more in the first or 8 meV in the second, and that gain is counted. One that runs out of steps may have up to 50 meV left. The size correction (after Kumagai and Oba) uses a static permittivity of 3.0 to 4.8 by axis.", "Each charge's spin was chosen at a k-point that splits degenerate levels, and in PBEsol unless another came close there, so a higher one may be the true one. Only the nearest neighbours are listed, so longer bonds may be left out.", "The remaining notes are on the crystal's structure and ground state.", "A real form can lie above another if it is made at high pressure or temperature. DFT can also misrank two forms, as r²SCAN puts rutile above anatase, and hcp Co above bcc.", "The gap of a halide in r²SCAN+rVV10 is typically 25 to 35% too narrow, by our tests."], "caution": "Some of these results are doubtful; see the notes after them.", "structure": {"cell": {"a": 5.155, "b": 9.693, "c": 5.204}, "sites": [["Be", "4a", 0, 0, 0.25], ["Cl", "8j", 0.2129, 0.1135, 0]], "relaxed_in": "r²SCAN+rVV10", "starting_structure": "a measured one from the Crystallography Open Database"}, "values": {"stable_charges": null, "transition_levels": null, "formation_energy_with_fermi_level_at_valence_band_top_eV": null, "formation_energy_with_fermi_level_in_mid_gap_eV": null}, "ground_state": {"method": "r²SCAN+rVV10", "program": "our DFT code", "energy_above_hull_meV_per_atom": 16, "magnetic_order": "none"}, "notes_on_the_results": {"notes": ["The band edges are HSE06's, by our DFT code, 7.9 eV apart. Aligned by the mean electrostatic potential, HSE06's valence-band top lies 0.63 eV below r²SCAN+rVV10's, and its conduction-band bottom 0.21 eV above r²SCAN+rVV10's, whose gap is 7.01 eV with the supercell's settings. Unless it is said below, a deep level stays put while those edges move, so its depth changes by that edge's shift.", "The defect's levels aren't settled, since at a charge of −2 the whole cell rearranged. Started from the same rearrangement, the perfect supercell gains nothing that matters in PBEsol, so the rearrangement is the defect's own, and reaches too far for this cell.", "The study goes on without counting those runs of the defect, so none of the numbers below is settled. That leaves no calculated state at a charge of −2, though one there may be stable. It may lie far lower, so any formation energy below may be far too high, and any charge beyond those that were calculated is a guess. As the Fermi level rises through the gap, the defect's charge goes from +2 to 0, then −1. (+2/0) lies 3.84 eV above the valence-band top and 4.01 eV below the conduction-band bottom. It takes more than one electron at once (negative U), and there the charge +1 lies 0.63 eV higher. (0/−1) lies 6.33 eV above the valence-band top and 1.53 eV below the conduction-band bottom.", "At a charge of +2, it has 4 Cl at 1.99 to 2.11 Å. At a charge of 0, it has 1 Cl at 1.81 Å and 2 Be at 2.19 Å, and one Cl atom has moved 1.3 Å off its site. At a charge of −1, with one unpaired electron and 79% of the atoms' spin on three Be, it has 1 Cl at 1.84 Å and 2 Be at 2.06 Å, and one Cl atom has moved 1.9 Å away from it.", "Formation energy, not settled: 3.02 eV with the Fermi level in mid-gap (−4.66 eV at the valence-band top and 1.49 eV at the conduction-band bottom), under the conditions of growth that favour the defect most, with a chemical potential, counted from the element at 0 K, of 0.00 eV for Be, in equilibrium with elemental Be. Under the conditions that favour it least, it costs 2.68 eV more. Where the energy is below zero, the defect would form until it had moved the Fermi level.", "At a charge of −1 the defect can capture a hole from the valence-band top, which frees 6.33 eV. Its luminescence isn't settled, since its levels aren't, so these numbers are only for information. The atoms then move, by 10.0 amu^½ Å in mass-weighted distance, and give 0.87 eV to phonons, so the emission peaks at 5.45 eV. Of that relaxation, 0.21 eV is the correction for the cell's size, mostly for the ions' polarisation beyond it. The motion and its forces are only those within the cell. By the forces that set off that motion, the phonons' mean energy is 79 meV, and so the Huang–Rhys factor is 11. That makes the band 0.62 eV wide at half its height in the cold, and 0.65 eV at 300 K. The two states' parabolas cross 8.5 eV up, which is the classical barrier to capture without light. Any error in HSE06's gap passes into these energies.", "At a charge of −2 at least one starting structure didn't settle, or rearranged the whole cell, and is left out. At a charge of −1 the defect has more electrons than its kind usually holds. The extra electrons may be trapped on the host's atoms beside it, and no run shows whether they would be lower if trapped far away.", "These further numbers aren't settled. A state at a charge of −2 isn't counted, since the whole cell rearranged. If it is counted, then by r²SCAN+rVV10's own states, at +2, +1, 0, −1 and −2, (−1/−2) lies 1.48 eV below the conduction-band bottom.", "The remaining notes are on the crystal's structure and ground state.", "The crystal lies 16 meV per atom above another structure of this formula, a measured one (COD 1526854) in space group I4_1/acd."], "on_the_method": {"known_error": "This sort of defect wasn't checked systematically, but donors' levels deeper than 0.1 eV were 0.4 eV from measured ones on average, and anion vacancies' 0.6 eV; formation energies were 0.5 eV off for Schottky and Frenkel pairs, nearly all in halides, and a like calculation of neutral oxygen vacancies was 0.8 eV off."}}, "run_times": {"this_property": ["Our DFT code, r²SCAN single point, 2 runs (6 atoms): 5 s (75 k-points) and 6 s (300 k-points) on 4 vCPUs (AMD EPYC).", "Our DFT code, r²SCAN single point with band energies, 2 runs (6 atoms, 75 k-points): 5 s (bands at 11 k-points) and 6 s (bands at 96 k-points) on 4 vCPUs (AMD EPYC).", "Our DFT code, HSE06 single point with band energies (6 atoms, 48 k-points, bands at 2 k-points): 14 s on 16 vCPUs (Intel Xeon).", "Our DFT code, r²SCAN single point with band energies (6 atoms, 128 k-points, bands at 4 k-points): 6 s on 4 vCPUs (Intel Xeon).", "Our DFT code, r²SCAN DFPT Γ-point phonons, permittivity and Born charges with their ground state (6 atoms, 75 k-points, further k-points of its own for the field's response): 11 s on 4 vCPUs (AMD EPYC).", "pydefect, finite-size charge corrections, 15 runs: 2 to 4 s each on 4 vCPUs (Intel Xeon), summing to 34 s.", "Its runs, timed or not, include those on the perfect crystal, and any on an element, but not those behind its hull of competing phases."]}}